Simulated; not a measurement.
{"formula": "CaAl12O19", "space_group": "P6_3/mmc", "property": "core-level shift in X-ray photoemission", "of": {"line": "O 1s", "reference": "IrO₂, in space group 136"}, "method": {"name": "r²SCAN without spin–orbit coupling, with a core electron taken out of one atom in a supercell of 192 atoms, and the valence electrons relaxed (ΔSCF). Our own script subtracts the reference crystal's result", "program": "VASP 6.6.1, with our DFT code and pydefect 0.10.1 for a charged supercell's images", "known_error": "In our tests on 16 lines of oxides with a gap, 11 shifts were 0.4 to 1.5 eV above the measured ones, by 1.1 on average, and the others, which were Ti's and those of the narrow-gap Bi₂O₂Se, were up to 0.8 below them."}, "notes": ["The hole leaves the supercell charged. The screening part includes a correction of +0.36 eV for its periodic images, with the electrons' permittivity of 3.1 that our DFT code gives in r²SCAN.", "Counted from the valence band's top, as the known error's measurements of such crystals are too, a shift tells as much of that top as of the atom's charge. Counted from the Fermi level, as most spectra are, the line would lie higher by up to that top's real distance from the conduction band. The top is r²SCAN's, whose error differs between kinds of state, so a small shift between two crystals with unlike tops may be the functional's.", "The sites of O are numbered as the structure lists them, and a value without a site is the mean over its atoms.", "A positive shift is a higher binding energy than the reference's. The initial-state part is from the level's depth in the ground state, and the screening part is positive where the hole is screened less well than in the reference. Satellites, vibrations and surfaces are left out.", "The level's depth is from the crystal's own cell, and the screening part from two runs of the supercell with the same settings, with the hole and without. There the hole's atom is a species of its own, and the others may have softer PAW files.", "The reference was calculated at its measured structure.", "The remaining notes are on the crystal's structure and ground state.", "The gap in r²SCAN is typically 20 to 30% too narrow, by our tests."], "values": {"binding_energy_from_the_valence_band_top_eV": 529.43, "binding_energy_shift_eV": -0.57, "initial_state_part_eV": -3.3, "screening_part_eV": 2.73, "binding_energy_from_the_valence_band_top_by_site_eV": {"O1": 529.49, "O2": 530.01, "O3": 528.48, "O4": 530.25, "O5": 528.86}, "binding_energy_shift_by_site_eV": {"O1": -0.51, "O2": 0.01, "O3": -1.52, "O4": 0.25, "O5": -1.14}, "initial_state_part_by_site_eV": {"O1": -3.3, "O2": -2.63, "O3": -4.1, "O4": -2.49, "O5": -3.93}, "screening_part_by_site_eV": {"O1": 2.79, "O2": 2.64, "O3": 2.58, "O4": 2.75, "O5": 2.79}, "counted_from": "the valence band's top", "reference_counted_from": "the Fermi level"}, "structure": {"cell": {"a": 5.562, "c": 21.818}, "sites": [["Ca", "2c", "1/3", "2/3", 0.25], ["Al", "2a", 0, 0, 0], ["Al", "2b", 0, 0, 0.25], ["Al", "4f", "1/3", "2/3", 0.5283], ["Al", "4f", "1/3", "2/3", 0.6912], ["Al", "12k", 0.1683, 0.3366, 0.1095], ["O", "4e", 0, 0, 0.1502], ["O", "4f", "1/3", "2/3", 0.0546], ["O", "6h", 0.8184, 0.6368, 0.25], ["O", "12k", 0.155, 0.31, 0.5523], ["O", "12k", 0.4966, 0.9932, 0.1494]], "relaxed_in": "r²SCAN", "starting_structure": "a calculated one from the Materials Project"}, "ground_state": {"method": "r²SCAN", "program": "our DFT code", "energy_above_hull_meV_per_atom": 2, "magnetic_order": "none"}, "run_times": {"this_property": ["Our DFT code, r²SCAN DFPT permittivity and Born charges with their ground state (64 atoms, 32 k-points, 32-point k-mesh for the field's response in a reduced basis): 9.4 min on 16 vCPUs (Intel Xeon).", "pydefect, image-charge correction: 2 s on 4 vCPUs (AMD EPYC).", "Its runs, timed or not, include those on its reference."]}}